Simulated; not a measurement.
{"formula": "Na8Ga2O7", "space_group": "P2_1/c", "property": "point defect", "of": {"defect": "interstitial Na"}, "method": {"name": "HSE06 supercell at one k-point, with the atoms held where r²SCAN left them after a search in PBEsol, and corrected for its size", "program": "VASP 6.6.1, with our DFT code for the band gap and the permittivities, and pydefect 0.10.1 for the correction"}, "notes": ["Charges from +1 to −1 were calculated, in a supercell of 68 atoms whose images lie 8.6 Å apart. There, at one mean-value k-point, away from Γ, VASP relaxed six defect structures with PBEsol, and then, with r²SCAN, the best at each charge that the defect held. A relaxation stops, often at its first step in the second functional, once it is predicted to gain under 4 meV more in the first or 8 meV in the second, and that gain is counted. One that runs out of steps may have up to 50 meV left. The size correction (after Kumagai and Oba) uses a static permittivity of 7.4 to 9.9 by axis.", "Only its likeliest places were calculated, so a lower one may have been missed. Only the nearest neighbours are listed, so longer bonds may be left out.", "The remaining notes are on the crystal's structure and ground state.", "The gap in r²SCAN is typically 20 to 30% too narrow, by our tests."], "caution": "Some of these results are doubtful; see the notes after them.", "structure": {"cell": {"a": 8.611, "b": 10.914, "c": 9.969, "beta": 107.69}, "sites": [["Na", "4e", -0.0002, 0.2321, 0.1277], ["Na", "4e", 0.0687, 0.0281, 0.6434], ["Na", "4e", 0.1596, 0.5039, 0.4828], ["Na", "4e", 0.2132, 0.2502, 0.9294], ["Na", "4e", 0.2435, 0.5539, 0.7904], ["Na", "4e", 0.3824, 0.026, 0.5781], ["Na", "4e", 0.3946, 0.7402, 0.4679], ["Na", "4e", 0.4139, 0.0381, 0.8566], ["Ga", "4e", 0.1927, 0.7158, 0.154], ["Ga", "4e", 0.4068, 0.2026, 0.226], ["O", "4e", 0.0446, 0.6526, 0.6073], ["O", "4e", 0.1729, 0.616, 0.9976], ["O", "4e", 0.1784, 0.6184, 0.3013], ["O", "4e", 0.2503, 0.1757, 0.6834], ["O", "4e", 0.3979, 0.1115, 0.379], ["O", "4e", 0.394, 0.1106, 0.0675], ["O", "4e", 0.3971, 0.7021, 0.7175]], "relaxed_in": "r²SCAN", "starting_structure": "a measured one from the Crystallography Open Database"}, "values": {"host_band_gap_eV": 3.98, "stable_charges": [1, 0], "transition_levels": [{"charges": "+1/0", "above_valence_band_eV": 3.9, "below_conduction_band_eV": 0.07, "kind": "shallow donor"}]}, "ground_state": {"method": "r²SCAN", "program": "our DFT code", "energy_above_hull_meV_per_atom": 0, "magnetic_order": "none"}, "notes_on_the_results": {"notes": ["VASP then ran HSE06 on two of the defect's structures and on the perfect cell, with the atoms held. Those are the states that were stable in r²SCAN or might become so, and the hybrid hasn't tested any other charge. The valence-band top is the perfect cell's highest level, moved by r²SCAN's step from its k-point to the true top, and the gap of 4.0 eV is HSE06's by our DFT code.", "As the Fermi level rises through the gap, the defect's charge goes from +1 to 0. (+1/0) is shallow: no deeper state of its electron was found, and a hydrogen-like model with a calculated band mass of 0.39 free-electron masses binds it by roughly 0.075 eV. No negative state was found to be stable in the gap.", "Counting from the valence-band top, the study from r²SCAN's energies, in the same gap, has (+1/0) shallow, about 0.075 eV from the conduction-band bottom by a hydrogen-like model.", "At a charge of +1, it has 4 O at 2.23 to 2.57 Å and 3 Na at 2.38 to 2.44 Å, and one O atom has moved 1.0 Å towards it.", "In HSE06 some of the charge is in a band at a charge of 0, so that state is left out.", "These further numbers aren't settled. A state at a charge of 0 isn't counted, since some of the charge is in a band. If it is counted, then by HSE06's own states, at +1 and 0, (+1/0) lies 0.30 eV inside the conduction band. The energy of so spread an electron depends on the cell. At its one k-point, the perfect crystal's lowest empty level lies 0.62 eV above the conduction-band bottom, and the electron gains up to 0.15 eV by exchange with itself.", "A shallow level's depth isn't the hybrid's own, since the model takes its mass and permittivity from the study in r²SCAN. HSE06 often makes so wide a gap too narrow, by a few tenths of an eV or, in the widest, by over 2 eV, so levels may lie further from one edge or both than is given, and one just inside the true gap may be missed."], "on_the_method": {"known_error": "This sort of defect wasn't checked systematically, but donors' levels deeper than 0.1 eV were 0.3 eV from measured ones on average, and anion vacancies' 0.5 eV."}}, "run_times": {"this_property": ["Our DFT code, r²SCAN single point (68 atoms, 12 k-points): 8 s on 16 vCPUs (AMD EPYC).", "Our DFT code, HSE06 single point with band energies (68 atoms, 12 k-points, bands at 1 k-point): 4.1 min on 32 vCPUs (AMD EPYC).", "Our DFT code, r²SCAN single point with band energies (68 atoms, 24 k-points, bands at 4 k-points): 17 s on 16 vCPUs (AMD EPYC).", "Our DFT code, r²SCAN DFPT Γ-point phonons, permittivity and Born charges with their ground state (68 atoms, 12 k-points, further k-points of its own for the field's response): 6.3 min on 16 vCPUs (AMD EPYC).", "pydefect, finite-size charge corrections, 7 runs: 1 to 3 s each on 4 vCPUs (AMD EPYC), summing to 12 s.", "Its runs, timed or not, include those on the perfect crystal, and the semilocal search for the defect's structures."]}}